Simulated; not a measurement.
{"formula": "Sc2W3O12", "space_group": "Pbcn", "property": "refractive index and optical absorption", "method": {"name": "r²SCAN by independent particles, moved to HSE06's gap, without excitons, local fields, phonons or spin–orbit coupling", "program": "dft", "known_error": "In our tests on 54 crystals with direct gaps over 1.2 eV, it missed the refractive index measured below the gap by 3% on average, while Abbe numbers were about a quarter too high, and absorption near the edge was often only half the measured."}, "notes": ["If p, d or f levels of W form a band edge, spin–orbit coupling mixes them, which can brighten a weak or forbidden transition, though not one that parity forbids.", "The onsets share the error of HSE06's gap. In our tests on 35 oxides of early transition metals to which it gave over 4 eV, HSE06's gap was always wider than the measured one, mostly an edge of absorption, by 1.0 eV on average.", "Coordinates of k are in the reciprocal axes of the conventional cell.", "The remaining notes are on the crystal's structure and ground state.", "In a wide-gap oxide of Ti, V, Nb, Ta, Mo or W, the gap in r²SCAN is typically 0 to 15% below the measured edge of absorption, by our tests."], "values": {"refractive_index_at_long_wavelengths": 1.78, "electronic_permittivity": 3.17, "refractive_index_at_589_nm": 1.81, "refractive_index_at_589_nm_by_polarisation": {"along a": 1.81, "along b": 1.82, "along c": 1.81}, "birefringence_at_long_wavelengths": 0.009, "birefringence_at_589_nm": 0.01, "abbe_number": 34, "onset_of_direct_absorption_at_1_per_μm_eV": 5.89, "onset_above_band_gap_eV": 0.12, "onset_of_direct_absorption_at_10_per_μm_eV": 6.1, "direct_absorption_at_589_nm_per_μm": 0, "efficiency_of_an_ideal_solar_cell_0.5_μm_thick_by_direct_absorption_percent": 0.0}, "structure": {"cell": {"a": 13.365, "b": 9.621, "c": 9.718}, "sites": [["Sc", "8d", 0.119, 0.2493, 0.0342], ["W", "4c", 0, 0.9755, 0.25], ["W", "8d", 0.1444, 0.3959, 0.3809], ["O", "8d", 0.0275, 0.3216, 0.4247], ["O", "8d", 0.0604, 0.1301, 0.8742], ["O", "8d", 0.0904, 0.0828, 0.1689], ["O", "8d", 0.1397, 0.4219, 0.9081], ["O", "8d", 0.1692, 0.3634, 0.2044], ["O", "8d", 0.2392, 0.3212, 0.4853]], "relaxed_in": "r²SCAN", "starting_structure": "a measured one from the Crystallography Open Database"}, "ground_state": {"method": "r²SCAN", "program": "dft", "energy_above_hull_meV_per_atom": 0, "magnetic_order": "none"}, "notes_on_the_results": {"notes": ["Every transition is moved up by 1.16 eV, which makes the least direct gap 5.86 eV, as in HSE06. The band gap in HSE06 is 5.77 eV, and without phonons nothing is absorbed between the two.", "The transition across r²SCAN's least direct gap, at the zone-boundary point k = (0, 0.5, 0), is weak: its Kane energy 2|p|²/m is 0.21 eV, as a mean over polarisations (0.07 along a, 0.10 along b and 0.45 along c). Several states lie at each end, and the Kane energy is summed over those at one end. The first transition at that point whose mean Kane energy is 1 eV or more lies 0.27 eV higher.", "The polarisations' onsets lie close together: their spread, from where one reaches 1 per μm to where all do, is 0.04 eV.", "Up to 13 eV, the mean ε₂, smoothed, has peaks of 5.3 at 7.0 eV and 3.8 at 11.6 eV."]}, "run_times": {"this_property": ["HSE06 single point with band energies (68 atoms, 4 k-points, bands at 3 k-points): 47 s on 32 vCPUs (AMD EPYC).", "r²SCAN single point with independent-particle optics, 2 runs (68 atoms, 3×3×3 k-mesh): 68 s (1 k-point for the optics, 245 empty bands) and 28 min (344 empty bands) on 16 vCPUs (AMD EPYC).", "Together these used 8.3 vCPU-hours."]}}